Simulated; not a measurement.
{"formula": "Hf4GaC2Bi", "space_group": "P-6m2", "property": "relaxed structure and formation energy", "method": {"name": "r²SCAN", "program": "dft", "known_error": "On alloys and other crystals with few anions or none in our tests, it missed measured formation enthalpies by 0.05 eV per atom and volumes by 1.5% on average. Its competing phases and elements may have used any of our builds. Put on one zero, their energies agreed within 0.13 meV per atom in nine of ten, but about one magnetic run in fifty ended in another state."}, "notes": ["A learned potential took the relaxation's first steps, and DFT finished it. No distortion of lower symmetry was looked for, except any that an order of spins or orbitals brings, so the crystal may be unstable against one.", "The values with spin–orbit coupling rest on a further run, with no atom moved. All the others leave it out.", "The hull is built from a list of measured and predicted phases of these elements, in the same method. Most of those were relaxed by a learned potential and then loosely by DFT, which in a few left the potential's cell as it was.", "In our tests the cohesive energies of 22 transition metals missed by 0.4 eV per atom on average, and a compound carries its elements' errors in proportion.", "Without spin–orbit coupling, which lowers free atoms of Tl, Pb, Bi and Po, the cohesive energy is too high.", "The states at the Fermi level are averaged over about 0.1 eV.", "A label such as Hf1 counts that element's sites, in the structure's order.", "Our list of phases has no other structure of this formula, so none was compared."], "structure": {"cell": {"a": 3.348, "c": 14.12}, "sites": [["Hf", "2g", 0, 0, 0.3284], ["Hf", "2h", "1/3", "2/3", 0.1565], ["Ga", "1a", 0, 0, 0], ["C", "2i", "2/3", "1/3", 0.2436], ["Bi", "1d", "1/3", "2/3", 0.5]], "relaxed_in": "r²SCAN", "before_relaxation": {"source": "a calculated one from the Open Quantum Materials Database", "space_group": "P-6m2", "cell": {"a": 3.353, "c": 14.241}, "sites": [["Hf", "2g", 0, 0, 0.328], ["Hf", "2h", "1/3", "2/3", 0.1575], ["Ga", "1a", 0, 0, 0], ["C", "2i", "2/3", "1/3", 0.2438], ["Bi", "1d", "1/3", "2/3", 0.5]]}}, "values": {"formation_energy_eV_per_atom": -0.737, "energy_above_hull_meV_per_atom": 55, "cohesive_energy_eV_per_atom": 6.46, "band_gap_eV": 0.0, "states_at_fermi_level_per_eV_per_atom": 0.26, "unenhanced_sommerfeld_coefficient_mJ_per_K2_per_mol_of_atoms": 0.61, "density_g_per_cm3": 12.31, "volume_Å3_per_atom": 17.14, "magnetic_order": "none", "formation_energy_with_spin_orbit_eV_per_atom": -0.73, "band_gap_with_spin_orbit_eV": 0.0, "states_at_fermi_level_with_spin_orbit_per_eV_per_atom": 0.26, "dimensions_of_bonding": 3, "is_polar": false, "nearest_neighbours_Å": {"Hf–C": 2.27, "Hf–Ga": 2.94, "Hf–Bi": 3.1}, "neighbours": {"Hf1": "3 C at 2.27 Å, 3 Bi at 3.10 Å and 9 Hf (3 at 3.10 and 6 at 3.35 Å)", "Hf2": "3 C at 2.29 Å, 3 Ga at 2.94 Å and 9 Hf (3 at 3.10 and 6 at 3.35 Å)", "Ga": "6 Hf at 2.94 Å", "C": "6 Hf (3 at 2.27 and 3 at 2.29 Å) [CHf₆ octahedron, angles 86 to 95°]", "Bi": "6 Hf at 3.10 Å and 6 Bi at 3.35 Å [anticuboctahedron]"}, "shortest_distances_of_other_pairs_Å": {"Ga–Ga": 3.35}, "lowest_mixture_of_other_formulas": [{"formula": "Hf3GaC2", "space_group": "P6_3/mmc", "share_of_atoms": 0.375, "formation_energy_eV_per_atom": -0.954, "structure_is_from": "Alexandria"}, {"formula": "Hf2CBi2", "space_group": "R-3m", "share_of_atoms": 0.312, "formation_energy_eV_per_atom": -0.621, "structure_is_from": "Alexandria"}, {"formula": "Hf3GaC", "space_group": "Cmcm", "share_of_atoms": 0.312, "formation_energy_eV_per_atom": -0.771, "structure_is_from": "Alexandria"}], "energy_above_that_mixture_meV_per_atom": 55}, "notes_on_the_results": {"notes": ["Through its 3 C, each Hf shares edges with 3 Hf, and corners with 9 Hf (Hf–C–Hf 94 to 179°). That count leaves out Ga and Bi.", "The formation energy is relative to hcp Hf, α-Ga, graphite and rhombohedral Bi.", "No lower state came from starting with parallel spins.", "Its electrons could fill whole bands, but these overlap the next by at least 1.85 eV."]}, "run_times": {"relaxation_and_ground_state": ["The learned potential PET-MAD, first guess at the structure, which DFT may not use (8 atoms): 15 s on 4 vCPUs (Intel Xeon).", "r²SCAN single point, 5 runs (8 atoms): from 11 s (363 k-points, light settings) to 30 s (900 k-points) on 4 vCPUs (AMD EPYC), summing to 96 s.", "r²SCAN relaxation (8 atoms, 363 k-points, 5 steps): 22 s on 4 vCPUs (AMD EPYC).", "r²SCAN relaxation (8 atoms, 900 k-points, 4 steps): 14 s on 16 vCPUs (AMD EPYC).", "r²SCAN single point with band energies (8 atoms, 432 k-points, bands at 150 k-points): 37 s on 4 vCPUs (AMD EPYC).", "r²SCAN single point with density of states (8 atoms, 162 k-points, 1,296-point k-mesh for the density of states): 22 s on 4 vCPUs (AMD EPYC).", "r²SCAN+SOC single point with density of states (8 atoms, 162 k-points, 1,296-point k-mesh for the density of states): 54 s on 16 vCPUs (AMD EPYC).", "Together these used 31 vCPU-minutes."]}}